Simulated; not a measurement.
{"formula": "Cu2Ga2Te3Se", "space_group": "C2", "property": "dielectric response", "method": {"name": "r²SCAN perturbation theory for the field, and r²SCAN+rVV10 finite displacements for the vibrations, at 0 K", "program": "dft"}, "notes": ["In our tests on crystals that have gaps under 1.5 eV and no Pb or Bi, the electronic permittivity was up to 40% off.", "Our six compounds of Cu had electronic permittivities 15 to 38% too high.", "The indices and the reflectance, at normal incidence, hold well below the gap and above the vibrations, and the polarisability is by Clausius and Mossotti's relation. A single permittivity is a mean over directions, and the single index and the reflectance follow from the mean electronic permittivity. The principal indices are listed lowest first, and the birefringence is their spread.", "Tensors have x along a and y in the plane of a and b, and a Born tensor is that of the atom at its site's listed position, with a row for each direction of the field. An element's sites are numbered in the structure's order.", "The listed frequencies are harmonic, at Γ and transverse, with each degenerate set given once. Stability away from Γ wasn't calculated.", "The static permittivity is for a cell that keeps its shape, so it leaves out any part from a piezoelectric strain.", "The values leave out spin–orbit coupling.", "The remaining notes are on the crystal's structure and ground state.", "r²SCAN+rVV10 puts Cu's and Ag's filled d levels too high, so such a compound's gap is typically 0.6 to 1.1 eV too narrow, and can close.", "With spin–orbit coupling a gap in r²SCAN+rVV10 is usually too narrow, so it needn't be nearer the real one than the gap without."], "caution": "Some of these results are doubtful; see the notes after them.", "structure": {"cell": {"a": 13.085, "b": 5.904, "c": 5.892, "beta": 116.36}, "sites": [["Cu", "4c", 0.1189, 0, 0.8558], ["Ga", "4c", 0.1216, 0.4752, 0.3824], ["Te", "2a", 0, 0.7449, 0], ["Te", "4c", 0.2497, 0.736, 0.7633], ["Se", "2b", 0, 0.2322, 0.5]], "relaxed_in": "r²SCAN+rVV10", "starting_structure": "a calculated one from the Open Quantum Materials Database"}, "values": {"static_permittivity": 13.1, "electronic_permittivity": 11.2, "ionic_permittivity": 1.98, "refractive_index": 3.34, "principal_refractive_indices": [3.311, 3.326, 3.382], "birefringence": 0.071, "reflectance_below_the_gap": 0.291, "electronic_polarisability_Å3_per_formula_unit": 37.6, "static_permittivity_tensor": [[13.7, 0, 0.1], [0, 12.7, 0], [0.1, 0, 13.0]], "electronic_permittivity_tensor": [[11.4, 0, -0.1], [0, 11.1, 0], [-0.1, 0, 11.0]], "born_charges_e": [{"site": "Cu", "mean": 0.76, "tensor": [[0.76, 0.11, 0.01], [-0.08, 0.73, 0.06], [0.06, -0.19, 0.79]]}, {"site": "Ga", "mean": 2.58, "tensor": [[2.7, 0.15, 0.1], [-0.11, 2.49, 0.24], [0.02, -0.28, 2.56]]}, {"site": "Te1", "mean": -1.5, "tensor": [[-1.03, 0, -0.1], [0, -1.32, 0], [-0.13, 0, -2.14]]}, {"site": "Te2", "mean": -1.53, "tensor": [[-1.51, -0.46, -0.3], [-0.59, -1.67, -0.31], [-0.29, -0.18, -1.41]]}, {"site": "Se", "mean": -2.13, "tensor": [[-2.86, 0, 0.49], [0, -1.79, 0], [0.53, 0, -1.73]]}], "infrared_active_frequencies_cm-1": [59, 60, 78, 79, 82, 85, 146, 148, 150, 152, 160, 169, 173, 176, 194, 200, 206, 210, 214, 222, 227], "permittivity_that_each_adds": [0.0, 0.01, 0.11, 0.0, 0.01, 0.0, 0.0, 0.01, 0.0, 0.0, 0.0, 0.0, 0.12, 0.05, 0.29, 0.22, 0.04, 0.32, 0.13, 0.53, 0.13], "other_optical_frequencies_cm-1": [], "highest_polar_longitudinal_frequency_cm-1": 238}, "ground_state": {"method": "r²SCAN+rVV10", "program": "dft", "energy_above_hull_meV_per_atom": 12, "magnetic_order": "none"}, "notes_on_the_results": {"notes": ["The least direct gap is only 0.69 eV in r²SCAN, whose gaps are usually too narrow, so the electronic permittivity and the figures that follow from it may be too large. In our tests r²SCAN's ε∞ was 7% above measurement in GaAs, but 29% in Cu₂O, whose band edge has d states.", "Of the 1.98 that the ions add to the mean permittivity, 0.53 comes from the vibration at 222 cm⁻¹ (kinetic energy 49% Ga and 44% Se), 0.32 from that at 210 cm⁻¹ (70% Ga and 29% Te) and 0.29 from that at 194 cm⁻¹ (50% Se and 36% Cu). The lowest vibration that adds 0.1 or more is at 78 cm⁻¹ (37% Te, 31% Cu and 25% Ga), and adds 0.11. The polar vibrations' mean frequency, weighted by what each adds and taken over inverse squares, is 177 cm⁻¹.", "The lowest optical vibration's kinetic energy is 44% Te, 35% Cu and 12% Ga, and the highest one's 58% Ga and 35% Se."], "on_the_method": {"known_error": "In our tests against measurements, in r²SCAN, electronic permittivities over 5, in transition metals' compounds, were typically 16% too high (12 crystals), and static ones under 20 in those compounds were 13% off (10, mostly measured at room temperature)."}}, "run_times": {"this_property": ["r²SCAN+rVV10 finite-difference Γ-point phonons with their ground state (8 atoms, 200 k-points): 3.4 min on 16 vCPUs (AMD EPYC).", "r²SCAN DFPT permittivity and Born charges with their ground state (8 atoms, 200 k-points, further k-points of its own for the field's response): 2.8 min on 16 vCPUs (AMD EPYC).", "Together these used 99 vCPU-minutes."]}}